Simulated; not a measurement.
{"formula": "YMgIr", "space_group": "Pnma", "property": "relaxed structure and formation energy", "method": {"name": "r²SCAN", "program": "our DFT code", "known_error": "On alloys and other crystals with few anions or none in our tests, it missed measured formation enthalpies by 0.05 eV per atom and volumes by 1.5% on average. Its competing phases and elements may have used any of our builds. Put on one zero, their energies agreed within 0.13 meV per atom in nine of ten, but about one magnetic run in fifty ended in another state."}, "notes": ["A learned potential took the relaxation's first steps, and DFT finished it. No distortion of lower symmetry was looked for, except any that an order of spins or orbitals brings, so the crystal may be unstable against one.", "The values with spin–orbit coupling rest on a further run, with no atom moved. All the others leave it out. In our tests on six compounds, our DFT code and VASP differed by 0.01 eV per atom on average in the coupling's effect on the formation energy.", "The hull is built from a list of measured and predicted phases of these elements, in the same method. Most of those were relaxed by a learned potential and then loosely by DFT, which in a few left the potential's cell as it was.", "In our tests the cohesive energies of 22 transition metals missed by 0.4 eV per atom on average, and a compound carries its elements' errors in proportion.", "The states at the Fermi level are averaged over about 0.1 eV.", "The formation energy is relative to hcp Y (ferromagnetic in r²SCAN, unlike the real metal; the moments lower that metal by about 40 meV per Y atom), hcp Mg and fcc Ir.", "Our list of phases has no other structure of this formula, so none was compared."], "values": {"formation_energy_eV_per_atom": -0.714, "energy_above_hull_meV_per_atom": 0, "cohesive_energy_eV_per_atom": 5.03, "band_gap_eV": 0.0, "states_at_fermi_level_per_eV_per_atom": 0.42, "unenhanced_sommerfeld_coefficient_mJ_per_K2_per_mol_of_atoms": 0.98, "density_g_per_cm3": 8.27, "volume_Å3_per_atom": 20.44, "magnetic_order": "none", "formation_energy_with_spin_orbit_eV_per_atom": -0.69, "band_gap_with_spin_orbit_eV": 0.0, "states_at_fermi_level_with_spin_orbit_per_eV_per_atom": 0.43, "dimensions_of_bonding": 3, "is_polar": false, "nearest_neighbours_Å": {"Mg–Ir": 2.72, "Y–Ir": 2.92}, "neighbours": {"Y": "5 Ir (2 at 2.92, 1 at 2.99 and 2 at 3.02 Å), 6 Mg at 3.24 to 3.45 Å and 2 Y at 3.64 Å", "Mg": "4 Ir (2 at 2.72, 1 at 2.76 and 1 at 2.77 Å), 2 Mg at 2.97 Å and 6 Y at 3.24 to 3.45 Å [distorted cuboctahedron]", "Ir": "4 Mg (2 at 2.72, 1 at 2.76 and 1 at 2.77 Å) and 5 Y (2 at 2.92, 1 at 2.99 and 2 at 3.02 Å)"}, "lowest_mixture_of_other_formulas": [{"formula": "Y2MgIr2", "space_group": "Immm", "share_of_atoms": 0.741, "formation_energy_eV_per_atom": -0.801, "structure_is_from": "Alexandria"}, {"formula": "YMg5Ir", "space_group": "Cmcm", "share_of_atoms": 0.259, "formation_energy_eV_per_atom": -0.303, "structure_is_by_analogy": true}], "energy_above_that_mixture_meV_per_atom": -42}, "structure": {"cell": {"a": 7.05, "b": 4.108, "c": 8.47}, "sites": [["Y", "4c", 0.0375, 0.25, 0.1743], ["Mg", "4c", 0.1353, 0.25, 0.5581], ["Ir", "4c", 0.2529, 0.25, 0.8701]], "relaxed_in": "r²SCAN", "before_relaxation": {"source": "a calculated one from the Open Quantum Materials Database", "space_group": "Pnma", "cell": {"a": 7.079, "b": 4.111, "c": 8.511}, "sites": [["Y", "4c", 0.0388, 0.25, 0.1744], ["Mg", "4c", 0.1355, 0.25, 0.5588], ["Ir", "4c", 0.252, 0.25, 0.8699]]}}, "notes_on_the_results": {"notes": ["The relaxed crystal is itself among the listed phases, one from OQMD.", "No lower state came from starting with parallel or opposed spins."]}, "run_times": {"relaxation_and_ground_state": ["The learned potential PET-MAD, first guess at the structure, which DFT may not use (12 atoms): 10 s on 4 vCPUs (Intel Xeon).", "Our DFT code, r²SCAN single point, 11 runs: from 17 s (12 atoms, 54 k-points, spin-polarised) to 62 s (24 atoms, 72 k-points, spin-polarised, light settings) on 4 vCPUs, summing to 6.0 min.", "Our DFT code, r²SCAN relaxation (12 atoms, 168 k-points, 5 steps): 23 s on 4 vCPUs (AMD EPYC 9R45).", "Our DFT code, r²SCAN single point with band energies (12 atoms, 200 k-points, bands at 186 k-points): 9 s on 16 vCPUs (AMD EPYC).", "Our DFT code, r²SCAN single point with density of states (12 atoms, 72 k-points, 576-point k-mesh for the density of states): 34 s on 4 vCPUs (Intel Xeon Platinum 8488C).", "Our DFT code, r²SCAN+SOC single point with density of states (12 atoms, 72 k-points, 576-point k-mesh for the density of states): 43 s on 16 vCPUs (Intel Xeon).", "Together these used 42 vCPU-minutes."]}}